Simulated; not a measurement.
{"formula": "NaInF4", "space_group": "P3_1", "property": "relaxed structure and formation energy", "method": {"name": "r²SCAN", "program": "dft", "known_error": "On oxides and halides in our tests, it missed measured formation enthalpies by 0.07 eV per atom and volumes by 1% on average. Its competing phases and elements may have used any of our builds. Put on one zero, their energies agreed within 0.13 meV per atom in nine of ten, but about one magnetic run in fifty ended in another state."}, "notes": ["A learned potential took the relaxation's first steps, and DFT finished it. No distortion of lower symmetry was looked for, except any that an order of spins or orbitals brings, so the crystal may be unstable against one.", "The hull is built from a list of measured and predicted phases of these elements, in the same method. Most of those were relaxed by a learned potential and then loosely by DFT, which in a few left the potential's cell as it was.", "A label such as Na1 counts that element's sites, in the structure's order.", "The formation energy is relative to bcc Na, tetragonal In and F₂ molecules.", "The gap of a halide in r²SCAN is typically 25 to 35% too narrow, by our tests."], "values": {"formation_energy_eV_per_atom": -2.9, "energy_above_hull_meV_per_atom": 0, "cohesive_energy_eV_per_atom": 4.07, "band_gap_eV": 5.15, "gap_is_direct": true, "least_direct_gap_eV": 5.15, "density_g_per_cm3": 4.54, "volume_Å3_per_atom": 13.03, "magnetic_order": "none", "dimensions_of_bonding": 3, "is_polar": true, "nearest_neighbours_Å": {"In–F": 2.07, "Na–F": 2.31}, "neighbours": {"Na1": "8 F at 2.35 to 2.75 Å", "Na2": "8 F (7 at 2.31 to 2.53 and 1 at 2.92 Å)", "In1 and In2": "7 F at 2.07 to 2.27 Å", "F1": "2 In at 2.14 and 2.25 Å and 2 Na at 2.35 and 2.75 Å", "F2 and F6": "2 In at 2.09 to 2.27 Å and 2 Na at 2.31 to 2.53 Å", "F3 and F4": "1 In at 2.07 to 2.10 Å and 3 Na at 2.32 to 2.44 Å", "F5": "2 In at 2.10 and 2.12 Å (140° apart) and 2 Na at 2.64 and 2.92 Å", "F7": "2 In at 2.11 and 2.17 Å (129° apart) and 1 Na at 2.43 Å", "F8": "2 In at 2.11 and 2.12 Å (149° apart) and 1 Na at 2.75 Å"}, "shortest_distances_of_other_pairs_Å": {"In–In": 3.53, "Na–Na": 3.57, "Na–In": 3.66}, "lowest_mixture_of_other_formulas": [{"formula": "Na3InF6", "space_group": "P2_1/c", "share_of_atoms": 0.556, "formation_energy_eV_per_atom": -2.945, "structure_is_from": "the Materials Project"}, {"formula": "InF3", "space_group": "R-3c", "share_of_atoms": 0.444, "formation_energy_eV_per_atom": -2.804, "structure_is_from": "the Materials Project"}], "energy_above_that_mixture_meV_per_atom": -18}, "structure": {"cell": {"a": 7.603, "c": 9.371}, "sites": [["Na", "3a", 0.0058, 0.1721, 0], ["Na", "3a", 0.1644, 0.5001, 0.6971], ["In", "3a", 0.0329, 0.6914, 0.0235], ["In", "3a", 0.5017, 0.1518, 0.0297], ["F", "3a", 0.0087, 0.2315, 0.2464], ["F", "3a", 0.1511, 0.4717, 0.451], ["F", "3a", 0.1688, 0.5305, 0.9433], ["F", "3a", 0.1783, 0.0392, 0.4139], ["F", "3a", 0.3353, 0.2553, 0.1465], ["F", "3a", 0.3657, 0.3598, 0.5958], ["F", "3a", 0.5211, 0.3941, 0.9068], ["F", "3a", 0.5774, 0.1923, 0.7183]], "relaxed_in": "r²SCAN", "before_relaxation": {"source": "a calculated one from the Materials Cloud three-dimensional crystals database, as copied in the data set Massive Atomic Diversity", "space_group": "P3_1", "cell": {"a": 7.638, "c": 9.445}, "sites": [["Na", "3a", 0.0031, 0.172, 0], ["Na", "3a", 0.1631, 0.5005, 0.6967], ["In", "3a", 0.0324, 0.6905, 0.0223], ["In", "3a", 0.5005, 0.1521, 0.0286], ["F", "3a", 0.0088, 0.2294, 0.2471], ["F", "3a", 0.1497, 0.4697, 0.4505], ["F", "3a", 0.1694, 0.5314, 0.9432], ["F", "3a", 0.1805, 0.041, 0.4133], ["F", "3a", 0.3369, 0.2591, 0.1446], ["F", "3a", 0.3689, 0.3631, 0.5933], ["F", "3a", 0.5195, 0.3921, 0.9038], ["F", "3a", 0.5764, 0.1926, 0.7149]]}}, "notes_on_the_results": {"notes": ["Through its 8 F, each Na shares edges with 5 Na and 6 In, and a corner with 1 In. Through its 7 F, In1 shares edges with 7 Na and 1 In, and corners with 1 Na and 3 In. Through its 7 F, In2 shares edges with 5 Na and 1 In, and corners with 1 Na and 5 In.", "Another structure of this formula, one from our own calculations in space group P2_1, lies 1 meV per atom above the crystal, which counts as a tie, and its volume is about 3% smaller.", "No moments survive from a start with parallel spins.", "The band gap is direct, at Γ."]}, "run_times": {"relaxation_and_ground_state": ["The learned potential PET-MAD, first guess at the structure, which DFT may not use (36 atoms): 11 s on 4 vCPUs (Intel Xeon).", "r²SCAN single point (36 atoms, 18 k-points, spin-polarised): 37 s on 4 vCPUs (AMD EPYC).", "r²SCAN single point (36 atoms, 81 k-points): 9 s on 16 vCPUs (AMD EPYC).", "r²SCAN relaxation (36 atoms, 18 k-points, 5 steps): 13 s on 16 vCPUs (AMD EPYC).", "r²SCAN single point with band energies (36 atoms, 18 k-points, bands at 48 k-points): 28 s on 16 vCPUs (AMD EPYC).", "r²SCAN single point with band energies (36 atoms, 18 k-points, bands at 3 k-points): 22 s on 4 vCPUs (AMD EPYC).", "Together these used 18 vCPU-minutes."]}}